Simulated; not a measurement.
{"formula": "Ba2GeN2", "space_group": "Cmce", "property": "band gap", "method": {"name": "HSE06, without phonons or spin–orbit coupling", "program": "dft", "known_error": "In our tests HSE06 closed several narrow gaps, of up to 0.3 eV, and an optical one of 0.75 eV. A zero can also be false where the real crystal has a lower symmetry."}, "notes": ["The calculation keeps the crystal's symmetry, so it could miss a gap that needs orbitals or charges to order, or atoms to pair."], "caution": "The crystal's structure or ground state is in some doubt; see the notes after the results.", "values": {"band_gap_eV": 0.0}, "structure": {"cell": {"a": 5.857, "b": 11.849, "c": 12.926}, "sites": [["Ba", "8f", 0, 0.0486, 0.1438], ["Ba", "8f", 0, 0.1453, 0.5628], ["Ge", "8f", 0, 0.2415, 0.3275], ["N", "8f", 0, 0.0876, 0.3596], ["N", "8f", 0, 0.164, 0.9416]], "relaxed_in": "r²SCAN", "starting_structure": "a guess, made by putting other elements into another crystal's structure, and relaxing or resizing it with learned potentials"}, "ground_state": {"method": "r²SCAN", "program": "dft", "energy_above_hull_meV_per_atom": 38, "band_gap_eV": 0.0, "magnetic_order": "none"}, "notes_on_the_results": {"notes": ["The bands touch, cross or nearly do, so any gap is under 0.05 eV.", "The band edges aren't followed once the gap has closed, so how far the bands overlap or have crossed is unknown.", "The remaining notes are on the crystal's structure and ground state.", "The ground state's bands, in r²SCAN, touch or overlap only slightly, and that functional can close a real gap."]}, "run_times": {"this_property": ["HSE06 single point with band energies (20 atoms, 75 k-points, bands at 8 k-points): 50 s on 32 vCPUs (AMD EPYC)."]}}